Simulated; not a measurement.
{"formula": "Bi12SiO20", "space_group": "I23", "property": "relaxed structure and ground state", "method": {"name": "revPBE", "program": "dft", "in_general": "The crystal is relaxed with density functional theory in a plane-wave PAW code, using revPBE, a GGA functional, with spin. DFT starts from a learned potential's guess (PET-MAD or PET-OMat) where that lies near the starting structure, and from the starting structure too where the guess goes far. A few collinear magnetic orders are tried wherever a moment survives, and the relaxation keeps the starting symmetry unless such an order lowers it. All this is at 0 K, for perfectly ordered crystals, without zero-point energy, spin–orbit coupling, a Hubbard U or long-range dispersion forces.", "caveats": ["Spin–orbit coupling, which is left out, may narrow this gap. In our tests on 266 insulators with bismuth, pooled over methods from PBE and r²SCAN to hybrids and G₀W₀, it took 0.45 eV off the gap in the median, and up to 1.7."]}, "values": {"volume_Å3_per_atom": 17.07, "density_g_per_cm3": 8.42, "formation_energy_eV_per_atom": -1.215, "band_gap_eV": 2.49, "least_direct_gap_eV": 2.74, "magnetic_order": "none"}, "structure": {"cell": {"a": 10.406}, "sites": [["Bi", "24f", 0.018, 0.1783, 0.3166], ["Si", "2a", 0, 0, 0], ["O", "8c", 0.1975, 0.1975, 0.1975], ["O", "8c", 0.4069, 0.4069, 0.4069], ["O", "24f", 0.0126, 0.3677, 0.7456]], "relaxed_in": "revPBE", "starting_structure": "a measured one from the Crystallography Open Database", "before_relaxation": {"space_group": "I23", "cell": {"a": 10.104}, "sites": [["Bi", "24f", 0.0159, 0.1757, 0.3173], ["Si", "2a", 0, 0, 0], ["O", "8c", 0.1965, 0.1965, 0.1965], ["O", "8c", 0.406, 0.406, 0.406], ["O", "24f", 0.0147, 0.3655, 0.7528]]}}, "measured": ["Measured at an unlisted temperature: a = 10.104 Å (Appl. Phys. A 74, S1016, 2002; COD 1533225). The relaxed volume is 9.2% larger. In the measured cell, the relaxed fractional coordinates put every atom within 0.08 Å of its measured place."], "notes_on_the_results": {"notes": ["Relaxed Bi₁₂SiO₂₀: space group I23, 33 atoms in the primitive cell, 17.07 Å³ per atom, 8.42 g/cm³", "Neighbours: Bi has 5 O (3 at 2.10 to 2.25 and 2 at 2.66 to 2.74 Å) [1 more O at 3.21 Å]. Si has 4 O at 1.68 Å [SiO₄ tetrahedron]. O1 has 3 Bi at 2.25 Å. O2 has 1 Si at 1.68 Å and 3 Bi at 2.74 Å. O3 has 3 Bi (1 at 2.10, 1 at 2.25 and 1 at 2.66 Å, the nearest two 121° apart). The shortest Bi–Bi distance is 3.73 Å and Bi–Si 3.79 Å.", "Formation energy: −1.215 eV per atom, from rhombohedral Bi (space group R-3m), Si (space group Fd-3m) and O₂ molecules.", "Magnetism: no moments survive from a start with parallel spins.", "Band gap (revPBE): 2.49 eV, indirect, from Γ to a point near k = (0.8, 0, 0). The least direct gap is 2.74 eV, at a point near k = (0.53, 0, 0). Spin–orbit coupling, which is left out, may narrow this gap. In our tests on 266 insulators with bismuth, pooled over methods from PBE and r²SCAN to hybrids and G₀W₀, it took 0.45 eV off the gap in the median, and up to 1.7. Here k is in the reciprocal axes of the conventional cell."]}, "run_times": {"this_calculation": ["The learned potential PET-MAD, first guess at the structure, which DFT may not use (33 atoms): 16 s on 4 vCPUs (AMD EPYC).", "revPBE single point (33 atoms, 3×3×3 k-mesh, spin-polarised): 53 s on 4 vCPUs (Intel Xeon).", "revPBE relaxation (33 atoms, 3×3×3 k-mesh, 12 steps): 3.4 min on 4 vCPUs (Intel Xeon).", "revPBE relaxation (33 atoms, 4×4×4 k-mesh, 2 steps): 19 s on 16 vCPUs (Intel Xeon).", "revPBE single point with band energies, 3 runs (33 atoms, 3×3×3 k-mesh): from 21 s (bands at 25 k-points) to 40 s (bands at 33 k-points) on 16 vCPUs, summing to 93 s.", "Together these used 48 vCPU-minutes."]}}